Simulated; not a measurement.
{"formula": "Sc8Ru2Au", "space_group": "Imm2", "property": "orbital make-up of the electronic states", "method": {"name": "r²SCAN, with Löwdin's projections of the states", "program": "our DFT code", "known_error": "In our tests on 61 crystals, our DFT code and VASP agreed within 0.05 eV on a centre and 1 point on a share nine times in ten, but another choice of orbitals often changes a share by 10 to 60% of itself, and typically moves a centre by 0.1 eV, or by 0.3 for an early metal's d and 0.7 for a metal's p."}, "notes": ["Our DFT code projects the states on free atoms' orbitals, made orthogonal by Löwdin's method, and our own script averages over energy, so counts and shares are approximate.", "A shell's centre is the mean energy of the middle 80% of its filled states, over all its element's atoms, and its marks are the means around their 10% and 90% points. Its count includes its share of the bonds, so a formally empty shell has one too.", "Energies are from the Fermi level, and states are counted down to −12 eV, or −17 for Sc 3d. A shell may have gaps between its marks, so its centre is a mean and needn't be a level. Weight in a distant band can pull a mark far out, and the centre too.", "Densities of states are of both spins, and are converged to about 5%, except beside narrow peaks and in dips. Those at the Fermi level are averaged over about 0.1 eV, so beside a steep edge they take in its tail.", "The rest of the states lies in shells that aren't named, such as most elements' outer s, or in no orbital, as between the atoms. Most metals' empty p shells aren't projected on, so their neighbours' counts and shares take in part of that weight.", "The d shell of Sc is wide enough to take in part of the neighbours' states, so its weight in the filled states and at the Fermi level can be too high.", "These states are calculated without spin–orbit coupling, which would split Au 5d."], "values": {"filled_shells": {"Sc 3d": {"electrons_per_atom": 1.9, "centre_eV": -1.41, "lower_mark_eV": -3.3, "upper_mark_eV": -0.2}, "Ru 4d": {"electrons_per_atom": 7.6, "centre_eV": -2.14, "lower_mark_eV": -2.7, "upper_mark_eV": -1.4}, "Au 5d": {"electrons_per_atom": 9.5, "centre_eV": -5.24, "lower_mark_eV": -5.3, "upper_mark_eV": -5.0}}, "states_at_the_fermi_level_per_eV_per_atom": 0.71, "mean_states_per_eV_per_atom_in_ranges_from_the_fermi_level": {"−1.5 to 0 eV": 0.76, "−0.3 to 0 eV": 1.06, "0 to 0.3 eV": 0.75, "0 to 1.5 eV": 1.06}, "shares_at_the_fermi_level_percent": {"Sc 3d": 72, "Ru 4d": 5, "Au 5d": 1, "the rest": 23}, "states_at_the_fermi_level_per_eV_per_atom_of_its_element": {"Sc 3d": 0.7, "Ru 4d": 0.2, "Au 5d": 0.053}}, "structure": {"cell": {"a": 4.806, "b": 14.636, "c": 6.425}, "sites": [["Sc", "2a", 0, 0, 0], ["Sc", "2b", 0, 0.5, 0.2099], ["Sc", "4d", 0, 0.1613, 0.6303], ["Sc", "4d", 0, 0.2089, 0.095], ["Sc", "4d", 0, 0.3883, 0.7751], ["Ru", "4d", 0, 0.3296, 0.3988], ["Au", "2a", 0, 0, 0.4177]], "relaxed_in": "r²SCAN", "starting_structure": "a calculated one from the Alexandria database"}, "ground_state": {"method": "r²SCAN", "program": "our DFT code", "energy_above_hull_meV_per_atom": 23, "magnetic_order": "none"}, "notes_on_the_results": {"notes": ["Within 1.5 eV of the Fermi level the density of states, per eV and atom and averaged over about 0.1 eV, is highest (1.94) at +1.45 eV. Within 1.5 eV of the Fermi level it is lowest (0.32) at −1.05 eV."]}, "run_times": {"this_property": ["Our DFT code, r²SCAN single point with density of states (11 atoms, 8×8×8 k-mesh, 15×15×15 k-mesh for the density of states): 1.8 min on 16 vCPUs (AMD EPYC)."]}}